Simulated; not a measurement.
{"formula": "MgCdTe2", "space_group": "Pmn2_1", "property": "point defect", "of": {"defect": "Ni on Mg's site"}, "method": {"name": "HSE06 supercell at one k-point, with the atoms held where r²SCAN+rVV10 left them after a search in PBEsol, and corrected for its size", "program": "VASP 6.6.1, with our DFT code for the band gap and the permittivities, and pydefect 0.10.1 for the correction", "known_error": "Twelve levels of V to Ni in five semiconductors, none an oxide or halide, lay 0.2 eV too near the valence band on average and up to 0.75."}, "notes": ["Charges from +4 to −2 were calculated, in a supercell of 48 atoms whose images lie 10.9 Å apart. There, at one mean-value k-point, away from Γ, VASP relaxed 33 defect structures with PBEsol, and then, with r²SCAN+rVV10, the best at each charge that the defect held. A relaxation stops, often at its first step in the second functional, once it is predicted to gain under 4 meV more in the first or 8 meV in the second, and that gain is counted. One that runs out of steps may have up to 50 meV left. The size correction (after Kumagai and Oba) uses a static permittivity of 8.4 to 8.8 by axis.", "Where Ni has a partly filled d or f shell, its levels are less sure, since its structures and spins come from semilocal functionals, and a hybrid too can misplace such a shell.", "An electron that might trap itself beside it wasn't sought. Only the nearest neighbours are listed, so longer bonds may be left out.", "The remaining notes are on the crystal's structure and ground state.", "The gap in r²SCAN+rVV10 is typically 20 to 30% too narrow, by our tests.", "With spin–orbit coupling a gap in r²SCAN+rVV10 is usually too narrow, so it needn't be nearer the real one than the gap without."], "caution": "Some of these results are doubtful; see the notes after them.", "values": {"host_band_gap_eV": 2.35, "stable_charges": [0, -1], "transition_levels": [{"charges": "0/-1", "above_valence_band_eV": 1.39, "below_conduction_band_eV": 0.96}]}, "structure": {"cell": {"a": 4.587, "b": 7.908, "c": 7.498}, "sites": [["Mg", "2a", 0, 0.0815, 0], ["Cd", "2a", 0, 0.4142, 0.4996], ["Te", "2a", 0, 0.0777, 0.372], ["Te", "2a", 0, 0.4134, 0.8768]], "relaxed_in": "r²SCAN+rVV10", "starting_structure": "a calculated one from the Alexandria database"}, "ground_state": {"method": "r²SCAN+rVV10", "program": "our DFT code", "energy_above_hull_meV_per_atom": 3, "magnetic_order": "none"}, "notes_on_the_results": {"notes": ["VASP then ran HSE06 on five of the defect's structures and on the perfect cell, with the atoms held. Those are the states that were stable in r²SCAN or might become so, with any other spin that lay lowest in PBEsol but that neither of the two could hold, and the hybrid hasn't tested any other charge. The valence-band top is the perfect cell's highest level, moved by r²SCAN's step from its k-point to the true top, and the gap of 2.4 eV is HSE06's by our DFT code. These values leave out spin–orbit coupling, which narrows the ground state's gap by 0.22 eV.", "As the Fermi level rises through the gap, the defect's charge goes from 0 to −1. (0/−1) lies 1.39 eV above the valence-band top and 0.96 eV below the conduction-band bottom. No positive state was found to be stable in the gap (though the crossing (+1/0) lies only 0.24 eV inside the valence band).", "Counting from the valence-band top, the study from r²SCAN+rVV10's energies, in the same gap, has (+1/0) at 0.15 eV; (0/−1) at 1.52 eV.", "At a charge of 0, with two unpaired electrons and 87% of the atoms' spin on one Ni, it has 4 Te at 2.59 to 2.61 Å, where Mg had 4 Te at 2.79 Å. At a charge of −1, with one unpaired electron and 98% of the atoms' spin on one Ni, it has 4 Te at 2.57 to 2.60 Å, where Mg had 4 Te at 2.79 Å.", "In HSE06 some of the charge is in a band at a charge of +4, so that state is left out.", "Another form of this crystal is 1 meV per atom lower, so this one may be unstable to a distortion that this supercell can't hold."]}, "run_times": {"this_property": ["Our DFT code, r²SCAN single point, 2 runs (8 atoms): 7 s (45 k-points) and 14 s (144 k-points) on 4 vCPUs (AMD EPYC).", "Our DFT code, r²SCAN single point with band energies, 2 runs (8 atoms, 45 k-points): 6 s (bands at 4 k-points) and 11 s (bands at 48 k-points) on 4 vCPUs (AMD EPYC).", "Our DFT code, HSE06 single point with band energies (8 atoms, 45 k-points, bands at 2 k-points): 65 s on 16 vCPUs (AMD EPYC).", "Our DFT code, r²SCAN single point with band energies (8 atoms, 72 k-points, bands at 4 k-points): 13 s on 4 vCPUs (AMD EPYC).", "Our DFT code, r²SCAN DFPT Γ-point phonons, permittivity and Born charges with their ground state (8 atoms, 54 k-points, further k-points of its own for the field's response): 58 s on 16 vCPUs (AMD EPYC).", "pydefect, finite-size charge corrections, 40 runs: 2 to 3 s each on 4 vCPUs (AMD EPYC), summing to 1.8 min.", "Its runs, timed or not, include those on the perfect crystal, and the semilocal search for the defect's structures."]}}